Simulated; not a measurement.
{"formula": "FeO3", "space_group": "C2/m", "property": "band gap", "method": {"name": "HSE06, without phonons or spin–orbit coupling", "program": "dft", "known_error": "In our tests on 44 magnetic insulators of 3d metals, HSE06 missed the measured gap, mostly an edge of absorption, by 0.7 eV on average, and was usually too wide."}, "notes": ["Those differ slightly, which adds to the error of any difference between the runs, and can by itself fail a check.", "Whether the gap is direct is judged in the zone of the magnetic cell, which is twice as large as the crystal's primitive cell and folds its bands.", "Excitations within a partly filled d shell can absorb light far below this gap.", "The remaining notes are on the crystal's structure and ground state.", "r²SCAN+U+rVV10 can choose the wrong magnetic order, or give one to a crystal that really has none."], "caution": "The crystal's structure or ground state is in some doubt; see the notes after the results.", "structure": {"cell": {"a": 15.764, "b": 2.748, "c": 5.371, "beta": 107.44}, "sites": [["Fe", "4i", 0.1883, 0, 0.2762], ["O", "4i", 0.0161, 0, 0.117], ["O", "4i", 0.3202, 0, 0.4945], ["O", "4i", 0.3244, 0, 0.9471]], "relaxed_in": "r²SCAN+U+rVV10 (U = 2.5 eV on Fe)", "starting_structure": "a calculated one from the Alexandria database"}, "values": {"band_gap_eV": 2.72, "gap_type": "indirect", "least_direct_gap_eV": 2.85, "sizes_of_the_largest_moments_within_atomic_spheres_μB": {"Fe": 3.15, "O": 0.54}}, "ground_state": {"method": "r²SCAN+U+rVV10", "program": "dft", "energy_above_hull_meV_per_atom": 282, "band_gap_eV": 1.75, "magnetic_order": "antiferromagnetic"}, "notes_on_the_results": {"notes": ["The remaining notes are on the crystal's structure and ground state.", "The crystal holds O₂ or O₃ units that are hardly reduced. They gain from oxygen's fitted energy without having reacted, so it looks more stable than it is.", "In its magnetic order, a distortion strains the crystal by up to 0.4% and shifts atoms by up to 0.01 Å, which is averaged out in the structure that is given."]}, "run_times": {"this_property": ["HSE06 single point with band energies (16 atoms, 40 k-points, bands at 6 k-points, spin-polarised): 2.3 min on 16 vCPUs (Intel Xeon).", "PBEsol+U single point (16 atoms, 18 k-points, spin-polarised): 8 s on 4 vCPUs (Intel Xeon).", "PBEsol+U single point (16 atoms, 18 k-points, spin-polarised): 17 s on 16 vCPUs (Intel Xeon).", "PBEsol+U search for the lowest filling of the orbitals (16 atoms, 18 k-points, spin-polarised, light settings): 9 s on 4 vCPUs (Intel Xeon).", "HSE06 single point with band energies (16 atoms, 40 k-points, bands at 6 k-points, spin-polarised): 8.7 min on 16 vCPUs (Intel Xeon).", "Together these used 3.0 vCPU-hours."]}}